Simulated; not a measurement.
{"formula": "FeCo2Pt3", "space_group": "Cmmm", "property": "electric field gradients and quadrupole couplings", "method": {"name": "r²SCAN", "program": "dft", "known_error": "These runs use the DFT code's usual PAW data, as the ground state did."}, "notes": ["The gradients are for atoms at rest. Vzz is the tensor's principal value of largest size. A coupling is the size of eQVzz/h, for the isotope's tabulated quadrupole moment Q (Stone, IAEA, INDC(NDS)-0833, 2021). A site's number counts its element's sites in the structure's order.", "Spin–orbit coupling is left out, which can move the gradients at and beside Pt. In our tests it moved some heavy elements' by next to nothing, and Bi's in Bi₂Se₃ by over half.", "The gradients are those of the magnetic state, whose order, uneven filling of the orbitals or slight distortion can give a site a gradient or an asymmetry that the structure's symmetry forbids. Where it makes a site's atoms differ, the largest is given. An NQR line leaves out the hyperfine field of that order, which would split it.", "The remaining notes are on the crystal's structure and ground state.", "r²SCAN puts the magnetic metals Cr, Fe and Co too low in energy beside many of their compounds, so one that has been made can seem unstable, most of all where that element is among its competing phases.", "r²SCAN can give a metal moments that are too large, or that the real one lacks, and can choose the wrong order."], "caution": "Some of these results are doubtful; see the notes after them.", "values": {"sites": {"Fe": {"Vzz_1e21_V_per_m2": -1.81, "asymmetry": 0.4}, "Co1": {"Vzz_1e21_V_per_m2": -3.41, "asymmetry": 0.05, "isotope": "59Co", "quadrupole_coupling_size_MHz": 34.6, "highest_NQR_line_MHz": 7.41}, "Co2": {"Vzz_1e21_V_per_m2": -5.15, "asymmetry": 0.34, "isotope": "59Co", "quadrupole_coupling_size_MHz": 52.3, "highest_NQR_line_MHz": 11.1}, "Co3": {"Vzz_1e21_V_per_m2": 4.61, "asymmetry": 0.25, "isotope": "59Co", "quadrupole_coupling_size_MHz": 46.8, "highest_NQR_line_MHz": 9.97}, "Pt1": {"Vzz_1e21_V_per_m2": 8.16, "asymmetry": 0.06, "Vzz_axis": "along c"}, "Pt2": {"Vzz_1e21_V_per_m2": 8.37, "asymmetry": 0.23, "Vzz_axis": "along c"}}}, "structure": {"cell": {"a": 3.864, "b": 11.386, "c": 7.427}, "sites": [["Fe", "4i", 0, 0.3445, 0], ["Co", "2a", 0, 0, 0], ["Co", "2d", 0, 0, 0.5], ["Co", "4j", 0, 0.3264, 0.5], ["Pt", "4l", 0, 0.5, 0.26], ["Pt", "8n", 0, 0.1669, 0.2446]], "relaxed_in": "r²SCAN", "starting_structure": "a calculated one from the Alexandria database"}, "ground_state": {"method": "r²SCAN", "program": "dft", "energy_above_hull_meV_per_atom": 20, "magnetic_order": "ferromagnetic"}, "notes_on_the_results": {"notes": ["At Pt1, a coarser mesh of k-points changes the gradient by 6%.", "At Pt2, a coarser mesh of k-points changes the gradient by 6%.", "By Löwdin's projections in the DFT code, Pt1's d orbitals hold 9.04 electrons, and dxy + dx²−y² − (dxz + dyz)/2 − dz² is −0.05, with z along the axis of Vzz; Pt2's d orbitals hold 9.04 electrons, and dxy + dx²−y² − (dxz + dyz)/2 − dz² is −0.06, with z along the axis of Vzz. These counts move charge from anions to cations, so they compare only between sites with like neighbours, and to about 0.03 electron. A positive imbalance makes Vzz more positive, but uneven p orbitals, which aren't counted, often outweigh it.", "The gradient at Pt1 and Pt2 is what is left of large parts that cancel.", "At Fe, Co1, Co2 and Co3, a coarser mesh of k-points may change the gradient by up to a quarter, or by 0.04 × 10²¹ V/m² where it is small.", "We haven't compared a gradient at Pt1 and Pt2 with measurement, so the known error doesn't cover it."]}, "run_times": {"this_property": ["r²SCAN single point with electric field gradients (12 atoms, 1,152 k-points, spin-polarised): 1.8 min on 16 vCPUs (Intel Xeon).", "r²SCAN single point with electric field gradients on a coarser k-mesh as a check (12 atoms, 540 k-points, spin-polarised): 5.4 min on 4 vCPUs (Intel Xeon).", "r²SCAN single point (12 atoms, 540 k-points, spin-polarised): 3.1 min on 16 vCPUs (Intel Xeon).", "Together these used 1.7 vCPU-hours."]}}